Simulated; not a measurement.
{"formula": "AlMoO4", "space_group": "Cmmm", "property": "lattice thermal conductivity", "of": {"temperature_K": 300}, "method": {"name": "the phonons' Boltzmann equation with three-phonon, four-phonon and isotope scattering but none by spins, and wave-like tunnelling between branches, on forces from r²SCAN+U", "program": "The DFT code, phono3py 4.13 and FourPhonon 1.3, with our own scripts for the force constants", "known_error": "In our test of r²SCAN near 300 K on 44 crystals that are bonded in three dimensions, it lay typically 13% above single crystals' measured values and 50% above polycrystals', and one in ten was off by a factor of 2. None of those was a metal or a magnet, or held hydrogen."}, "notes": ["The crystal is taken as perfectly ordered, and any mixing of its elements on one kind of site, as in a solid solution, would usually lower the conductivity, and greatly if their masses differ widely.", "The conductivity is a mean over directions, for the perfect lattice as it is at 0 K, whether or not that survives to this temperature.", "The force constants were fitted to the forces in 76 randomly displaced supercells, with Born charges found by perturbation theory with PBEsol+U, on the crystal as relaxed in that, with a U of 4.38 eV on Mo.", "The forces are those of the antiferromagnetic state that was calculated, at 0 K. Heat that the spins carry is left out, and so is their scattering of phonons. That scattering would lower the lattice's part, above all where the spins are disordered. In our test at 300 K, MnF₂, MnO and MnTe, and NiO and Fe₂O₃ with a U, came out at 0.7 to 1.4 times their measured conductivities, but Cr₂O₃ at 3.4 times.", "The strongest bonds set the cubic forces' share, which says little of a loosely held atom.", "The carriers' medians are weighted by the heat that each mode carries, and that of the free path needn't be the product of the other two. These medians follow whichever modes still carry the heat, so more scattering can raise them.", "Branches are counted from the lowest at each wavevector.", "The phonons' mesh has 2,142 wavevectors, and a listed mode's share of the heat is that of all its equivalent wavevectors together. The modes nearest Γ also stand for the longer waves that the mesh misses, so their shares, and those of the lowest frequencies, depend on the mesh.", "Tunnelling between branches is in the conductivity, and is left out of the shares of the heat and of the medians.", "The grains' walls are taken to scatter every phonon. The values by axis within one grain have the bulk crystal's tunnelling.", "An element's sites are numbered in the order in which the structure lists them.", "The heat capacity and the diffusivity too are the vibrations' alone.", "Wavevectors q are in the reciprocal axes of the conventional cell.", "The remaining notes are on the crystal's structure and ground state.", "The gap in r²SCAN+U may be too narrow, but a U on Mo or W can also open a gap in a crystal that is really a metal.", "r²SCAN+U can choose the wrong magnetic order, or give one to a crystal that really has none.", "A U can give moments to a compound with one d electron that really has none, as it does the metal SrVO₃, and VO₂, whose ions really pair."], "caution": "The crystal's structure or ground state is in some doubt; see the notes after the results.", "structure": {"cell": {"a": 6.29, "b": 6.439, "c": 2.964}, "sites": [["Al", "2a", 0, 0, 0], ["Mo", "2c", 0.5, 0, 0.5], ["O", "4h", 0.1978, 0, 0.5], ["O", "4i", 0, 0.2914, 0]], "relaxed_in": "r²SCAN+U (U = 2.7 eV on Mo)", "starting_structure": "a calculated one from the Alexandria database"}, "values": {"conductivity_W_per_m_K": 22, "conductivity_by_axis_W_per_m_K": {"a": 23, "b": 18, "c": 24}, "isotopically_pure_conductivity_W_per_m_K": 22, "conductivity_in_100_nm_grains_W_per_m_K": 14, "conductivity_by_axis_within_one_100_nm_grain_W_per_m_K": {"a": 14, "b": 11, "c": 17}, "frequency_below_which_heat_is_carried_in_100_nm_grains_cm-1": {"50%": 162, "90%": 364}, "percent_of_heat_by_the_lowest_three_branches_in_100_nm_grains": 65, "lattice_thermal_diffusivity_mm2_per_s": 7.5, "isochoric_heat_capacity_MJ_per_m3_K": 2.91, "heat_carriers": {"median_free_path_nm": 32, "median_speed_km_per_s": 4.5, "median_lifetime_ps": 5.9, "percent_of_heat_capacity_that_carries_half_the_heat": 1.8}, "frequency_below_which_heat_is_carried_cm-1": {"50%": 124, "90%": 314}, "percent_of_heat_by_frequency_cm-1": {"0 to 50": 15, "50 to 100": 25, "100 to 150": 21, "150 to 200": 14, "200 to 250": 8, "250 to 300": 5, "300 to 350": 4, "350 to 400": 3, "over 400": 4}, "percent_of_heat_by_branch": {"1": 22, "2": 32, "3": 23, "4": 6, "5": 5, "6": 3, "7 to 18": 9}, "modes_that_carry_the_most_heat": [{"branch": 1, "at": "q = (1/9, 0, 0)", "equivalent_wavevectors": 2, "frequency_cm-1": 20, "speed_km_per_s": 3.5, "lifetime_ps": 690, "percent_of_heat": 3.9}, {"branch": 3, "at": "q = (1/9, 1/7, 0)", "equivalent_wavevectors": 4, "frequency_cm-1": 78, "speed_km_per_s": 8.0, "lifetime_ps": 40, "percent_of_heat": 2.5}, {"branch": 1, "at": "q = (1/9, 0, 1/17)", "equivalent_wavevectors": 4, "frequency_cm-1": 43, "speed_km_per_s": 5.2, "lifetime_ps": 89, "percent_of_heat": 2.2}, {"branch": 1, "at": "q = (0, 1/7, 0)", "equivalent_wavevectors": 2, "frequency_cm-1": 29, "speed_km_per_s": 3.8, "lifetime_ps": 230, "percent_of_heat": 2.1}, {"branch": 2, "at": "q = (0, 0, 1/17)", "equivalent_wavevectors": 2, "frequency_cm-1": 38, "speed_km_per_s": 5.6, "lifetime_ps": 120, "percent_of_heat": 2.0}, {"branch": 3, "at": "q = (0, 1/7, 1/17)", "equivalent_wavevectors": 4, "frequency_cm-1": 95, "speed_km_per_s": 9.1, "lifetime_ps": 21, "percent_of_heat": 1.8}, {"branch": 3, "at": "q = (1/9, 1/7, 1/17)", "equivalent_wavevectors": 8, "frequency_cm-1": 101, "speed_km_per_s": 8.3, "lifetime_ps": 13, "percent_of_heat": 1.6}, {"branch": 3, "at": "q = (1/9, 0, 0)", "equivalent_wavevectors": 2, "frequency_cm-1": 63, "speed_km_per_s": 10, "lifetime_ps": 30, "percent_of_heat": 1.5}], "heat_capacity_weighted_anharmonic_linewidth_percent_of_frequency": 1.6, "cubic_forces_at_classical_thermal_displacements_percent_of_harmonic": 13, "four_phonon_percent_of_heat_carrying_phonons_scattering": 5, "tunnelling_percent_of_conductivity": 2}, "ground_state": {"method": "r²SCAN+U", "program": "dft", "energy_above_hull_meV_per_atom": 23, "magnetic_order": "antiferromagnetic"}, "notes_on_the_results": {"notes": ["The conductivity would be 5% higher without four-phonon scattering, and unchanged in the relaxation-time approximation.", "Our own correction for the longest sound waves, which phono3py's mesh samples poorly, gives 10% of the conductivity.", "Tunnelling isn't calculated again for the mean values without four-phonon scattering, with one isotope of each element and in grains, but is held at 0.42 W/(m K).", "By the fitted force constants, the lowest optical mode at Γ is 150 cm⁻¹, moving the atoms mostly along c, with 43% of its kinetic energy on Mo, 33% on O (32% on O1) and 24% on Al; and the lowest mode of the waves that double the cell, at the zone-boundary point q = (1, 0, 0), is 79 cm⁻¹, moving the atoms mostly along c, with 90% of its kinetic energy on Mo.", "A separate calculation of its harmonic spectrum, by frozen waves, found no imaginary mode at its own wavevectors.", "The remaining notes are on the crystal's structure and ground state.", "A U works against bonds between atoms of Mo or W, and favours moments in their place: in our tests with r²SCAN, it removed the pairs of MoO₂'s measured structure, and took the real La₂Mo₂O₇ from 9 to 67 meV per atom above the hull. Here such atoms have moments and lie near enough to bond, so those moments, the structure and any gap may be false, and the crystal may seem more stable than it is."]}, "run_times": {"this_property": ["Drawing of randomly displaced supercells: 1 s on 4 vCPUs (Intel Xeon).", "r²SCAN+U single point, 80 runs (spin-polarised): from 13 s (36 atoms, 18 k-points) to 54 s (60 atoms, 3×3×3 k-mesh) on 16 vCPUs (AMD EPYC), summing to 32 min.", "PBEsol+U single point, 5 runs (12 atoms, spin-polarised): from 5 s (48 k-points, light settings) to 12 s (320 k-points) on 4 vCPUs (AMD EPYC), summing to 37 s.", "PBEsol+U search for the lowest filling of the orbitals, 2 runs (12 atoms, 32 k-points, spin-polarised, light settings): 3 to 10 s each on 4 vCPUs (AMD EPYC).", "PBEsol+U relaxation (12 atoms, 72 k-points, spin-polarised, 4 steps): 10 s on 4 vCPUs (AMD EPYC).", "PBEsol+U single point with band energies (12 atoms, 320 k-points, bands at 111 k-points, spin-polarised): 7 s on 16 vCPUs (AMD EPYC).", "PBEsol+U single point with band energies, 2 runs (12 atoms, 320 k-points, spin-polarised): 15 s (bands at 27 k-points) and 15 s (bands at 30 k-points) on 4 vCPUs (AMD EPYC).", "PBEsol+U DFPT permittivity and Born charges with their ground state (12 atoms, 144 k-points, 576-point k-mesh for the field's response in a reduced basis, 960-point k-mesh for the sum of the electric susceptibility, spin-polarised): 2.6 min on 16 vCPUs (AMD EPYC).", "phono3py and FourPhonon, phonon Boltzmann transport with three-phonon scattering and randomly sampled four-phonon processes, after a fit of force constants to given forces (6 atoms, 2,142 three-phonon q-points): 4.4 min on 16 vCPUs (Intel Xeon).", "Together these used 11 vCPU-hours."]}}